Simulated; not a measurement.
{"formula": "NdVO4", "space_group": "I4_1/amd", "property": "the electronic and static permittivities, Born charges and optical vibrations at Γ", "method": {"name": "the dielectric response, starting from the crystal as relaxed in HSE06+D3", "program": "our DFT code", "run_in": "HSE06+D3", "as_run": ["Our DFT code calculated the response to a field and the vibrations at Γ by perturbation theory in HSE06+D3, for the relaxed crystal. The force constants come from a coarser k-mesh than usual, and are corrected by the change that r²SCAN shows between the two."], "by_quantity": ["birefringence: HSE06+D3, of the electrons alone, at long wavelengths; in size", "refractive index: HSE06+D3, of the electrons alone, at long wavelengths"], "in_general": "Perturbation theory gives the electronic permittivity and, except in most magnets, the Born charges. Where it can't take the ground state's functional, another stands in. Harmonic vibrations give the ions' part. Against measurements, r²SCAN's electronic permittivity was typically 5% off (HSE06's 2%), at worst 31% high or 66% low, and the top frequency 3%. Across 120 crystals, r²SCAN's static permittivity was typically 4% off below 20, and 21% above. Our DFT code gives the electrons' response and force constants. A repeat uses VASP. Our own scripts take slopes where runs give only forces or Berry phases, impose symmetry and sum rules, find the modes, and apply Gonze and Lee's formulas.", "caveats": ["Our PAW files hold the 4f electrons of Nd in the core, as those of a trivalent ion, so its 4f moments and levels are left out unless a method treats that shell by name."]}, "notes": ["Our DFT code calculated the response to a field and the vibrations at Γ by perturbation theory in HSE06+D3, for the relaxed crystal. The force constants come from a coarser k-mesh than usual, and are corrected by the change that r²SCAN shows between the two."], "values": {"electronic_permittivity": 3.73, "static_permittivity": 10.3, "refractive_index": 1.932, "birefringence": 0.187, "lowest_optical_vibration_at_Γ_in_cm⁻¹": 79, "highest_vibration_at_Γ_without_the_longitudinal_shift_in_cm⁻¹": 939, "highest_vibration_at_Γ_with_the_longitudinal_shift_in_cm⁻¹": 993}, "structure": {"origin_choice": 2, "cell": {"a": 7.291, "c": 6.389}, "sites": [["Nd", "4a", 0, 0.75, 0.125], ["V", "4b", 0, 0.25, 0.375], ["O", "16h", 0, 0.0707, 0.2066]], "relaxed_in": "HSE06+D3", "starting_structure": "a measured one from the Crystallography Open Database"}, "notes_on_the_results": {"notes": ["Electronic permittivity ε∞, with the ions held: 3.49 in the plane of a and b and 4.22 along c, with a mean of 3.73. Well below the gap and above the vibrations, the mean gives a refractive index of 1.932, and the birefringence is 0.187, with the higher index for a field along c.", "Born charges in e, as means over directions: Nd +4.45 (principal values +4.18, +4.18 and +5.00), V +4.00 (principal values +3.50, +3.50 and +4.99), O −2.11 (principal values −4.02, −1.53 and −0.79).", "Static permittivity, with the ions free and the cell held: 8.88 in the plane of a and b and 13.1 along c, with a mean of 10.3. Of the 6.54 that the ions add to the mean, 2.38 comes from the vibration at 232 cm⁻¹ (kinetic energy 46% O, 42% Nd and 12% V), 2.25 from that at 174 cm⁻¹ (40% O, 35% Nd and 25% V) and 0.89 from that at 809 cm⁻¹ (67% O and 33% V). The polar vibrations' mean frequency, weighted by what each adds and taken over inverse squares, is 227 cm⁻¹.", "Optical vibrations at Γ, without the longitudinal shift, run from 79 to 939 cm⁻¹, and number 33. The lowest one's kinetic energy is 100% O, and the highest one's 100% O. With the field that a long polar wave brings, the highest frequency in any direction is 993 cm⁻¹, and that vibration's kinetic energy is 66% O and 34% V."]}, "run_times": {"this_calculation": ["Our DFT code, HSE06+D3 DFPT Γ-point phonons with their ground state (12 atoms, 45 k-points): 7.5 min on 16 vCPUs (AMD EPYC).", "Our DFT code, r²SCAN DFPT Γ-point phonons with their ground state, 2 runs (12 atoms): 32 s (45 k-points) and 2.5 min (4×4×4 k-mesh) on 16 vCPUs.", "Our DFT code, HSE06 single point (12 atoms, 3×3×3 k-mesh): 39 s on 16 vCPUs (AMD EPYC).", "Our DFT code, HSE06 DFPT permittivity and Born charges with their ground state (12 atoms, 3×3×3 k-mesh): 61 s on 16 vCPUs (AMD EPYC).", "Together these used 3.2 vCPU-hours."]}}